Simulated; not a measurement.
{"formula": "Y4AsP2", "space_group": "Cmcm", "property": "relaxed structure and formation energy", "method": {"name": "r²SCAN", "program": "dft", "known_error": "On compounds other than oxides and halides in our tests, it missed measured formation enthalpies by 0.06 eV per atom and volumes by 1.6% on average. Its competing phases and elements may have used any of our builds. Put on one zero, their energies agreed within 0.13 meV per atom in nine of ten, but about one magnetic run in fifty ended in another state."}, "notes": ["A learned potential took the relaxation's first steps, and DFT finished it. No distortion of lower symmetry was looked for, except any that an order of spins or orbitals brings, so the crystal may be unstable against one.", "The hull is built from a list of measured and predicted phases of these elements, in the same method. Most of those were relaxed by a learned potential and then loosely by DFT, which in a few left the potential's cell as it was.", "In our tests the cohesive energies of 22 transition metals missed by 0.4 eV per atom on average, and a compound carries its elements' errors in proportion.", "The states at the Fermi level are averaged over about 0.1 eV.", "A label such as Y1 counts that element's sites, in the structure's order.", "The formation energy is relative to hcp Y (ferromagnetic in r²SCAN, unlike the real metal; the moments lower that metal by about 40 meV per Y atom), black As (not its usual form) and black P (measured enthalpies usually start from red P or else from white P, which lies higher).", "Our list of phases has no other structure of this formula, so none was compared."], "caution": "Some of these results are doubtful; see the notes after them.", "values": {"formation_energy_eV_per_atom": -1.558, "energy_above_hull_meV_per_atom": 36, "cohesive_energy_eV_per_atom": 5.29, "band_gap_eV": 0.0, "states_at_fermi_level_per_eV_per_atom": 0.47, "unenhanced_sommerfeld_coefficient_mJ_per_K2_per_mol_of_atoms": 1.12, "density_g_per_cm3": 4.74, "volume_Å3_per_atom": 24.65, "magnetic_order": "antiferromagnetic", "kind_of_order_is_decided_in_this_method": true, "net_moment_μB_per_formula_unit": 0.0, "dimensions_of_bonding": 3, "is_polar": false, "nearest_neighbours_Å": {"Y–P": 2.72, "Y–As": 2.86}, "neighbours": {"Y1": "4 P at 2.79 Å and 2 As at 3.60 Å [YP₄As₂ octahedron, uneven bonds]", "Y2": "2 P at 2.72 Å and 2 As at 2.86 Å [YP₂As₂, with angles of 88, 107 and 131°]", "Y3": "3 P (1 at 2.72 and 2 at 2.77 Å), 2 As at 3.08 Å and 1 Y at 3.45 Å", "As": "8 Y (2 at 2.86, 4 at 3.08 and 2 at 3.60 Å)", "P": "6 Y (2 at 2.72, 2 at 2.77 and 2 at 2.79 Å)"}, "lowest_mixture_of_other_formulas": [{"formula": "Y6P5", "space_group": "C2/m", "share_of_atoms": 0.629, "formation_energy_eV_per_atom": -1.709, "structure_is_from": "Alexandria"}, {"formula": "YAs", "space_group": "Fm-3m", "share_of_atoms": 0.286, "formation_energy_eV_per_atom": -1.816, "structure_is_from": "the Materials Project"}, {"formula": "Y", "share_of_atoms": 0.086}], "energy_above_that_mixture_meV_per_atom": 36}, "structure": {"cell": {"a": 3.993, "b": 13.065, "c": 13.231}, "sites": [["Y", "4a", 0, 0, 0], ["Y", "4c", 0, 0.4516, 0.25], ["Y", "8f", 0, 0.27, 0.6197], ["As", "4c", 0, 0.1087, 0.25], ["P", "8f", 0, 0.365, 0.0629]], "relaxed_in": "r²SCAN", "before_relaxation": {"source": "a calculated one from the Alexandria database", "space_group": "Cmcm", "cell": {"a": 3.995, "b": 13.043, "c": 13.272}, "sites": [["Y", "4a", 0, 0, 0], ["Y", "4c", 0, 0.45, 0.25], ["Y", "8f", 0, 0.2705, 0.62], ["As", "4c", 0, 0.1089, 0.25], ["P", "8f", 0, 0.3645, 0.0622]]}}, "notes_on_the_results": {"notes": ["Through its 2 As and 4 P, Y1 shares edges with 12 Y, and corners with 10 Y (Y–P/As–Y 134 to 178°). Through its 2 As and 2 P, Y2 shares edges with 6 Y, and corners with 12 Y (Y–P/As–Y 88 to 177°). Through its 2 As and 3 P, Y3 shares edges with 9 Y, and corners with 11 Y (Y–P/As–Y 91 to 178°).", "Only some starts reach its moments, and DFT often gives such a metal moments that the real one lacks, so this one's may not be real."]}, "run_times": {"relaxation_and_ground_state": ["The learned potential PET-MAD, first guess at the structure, which DFT may not use (14 atoms): 15 s on 4 vCPUs (AMD EPYC).", "r²SCAN single point, 2 runs (14 atoms): 14 s (96 k-points, light settings) and 25 s (24 k-points, spin-polarised) on 4 vCPUs (AMD EPYC).", "r²SCAN single point, 10 runs: from 12 s (14 atoms, 96 k-points, spin-polarised, light settings) to 64 s (28 atoms, 162 k-points, spin-polarised) on 16 vCPUs (AMD EPYC), summing to 4.0 min.", "r²SCAN relaxation, 2 runs (14 atoms, 5 steps): 15 s (180 k-points) and 28 s (108 k-points, spin-polarised) on 16 vCPUs (AMD EPYC).", "r²SCAN single point with band energies (28 atoms, 162 k-points, bands at 97 k-points, spin-polarised): 2.4 min on 16 vCPUs (AMD EPYC).", "Together these used 1.9 vCPU-hours."]}}